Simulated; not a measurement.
{"formula": "C7H10Al3FNO12P3", "space_group": "P-1", "property": "point defect", "of": {"defect": "O vacancy", "site": ["O", "2i", 0.3488, 0.9985, 0.8131]}, "method": {"name": "HSE06 supercell at one k-point, with the atoms held where r²SCAN+rVV10 left them after a search in PBEsol, and corrected for its size", "program": "VASP 6.6.1, with our DFT code for the band gap and the permittivities, and pydefect 0.10.1 for the correction", "known_error": "Seven anion vacancies' levels were 0.5 eV from measured ones on average."}, "notes": ["Only the nearest neighbours are listed, so longer bonds may be left out.", "The remaining notes are on the crystal's structure and ground state.", "The gap in r²SCAN+rVV10 is typically 20 to 30% too narrow, by our tests."], "caution": "Some of these results are doubtful; see the notes after them.", "structure": {"cell": {"a": 9.127, "b": 9.265, "c": 9.326, "alpha": 77.93, "beta": 88.15, "gamma": 87.01}, "sites": [["N", "2i", 0.1557, 0.1174, 0.2872], ["H", "2i", 0.0147, 0.7273, 0.7645], ["H", "2i", 0.0354, 0.0973, 0.1074], ["H", "2i", 0.0495, 0.8417, 0.3757], ["H", "2i", 0.0679, 0.1418, 0.7755], ["H", "2i", 0.0656, 0.425, 0.4084], ["H", "2i", 0.095, 0.0186, 0.6566], ["H", "2i", 0.1834, 0.9656, 0.1517], ["H", "2i", 0.2819, 0.3293, 0.5671], ["H", "2i", 0.3294, 0.9665, 0.345], ["H", "2i", 0.4169, 0.0999, 0.5338], ["Al", "2i", 0.1645, 0.6328, 0.0703], ["Al", "2i", 0.3696, 0.6039, 0.6609], ["Al", "2i", 0.4375, 0.1312, 0.9062], ["C", "2i", 0.0111, 0.0802, 0.7083], ["C", "2i", 0.0818, 0.2433, 0.3018], ["C", "2i", 0.0924, 0.0235, 0.1965], ["C", "2i", 0.127, 0.3241, 0.3993], ["C", "2i", 0.248, 0.2721, 0.4848], ["C", "2i", 0.2761, 0.0675, 0.3658], ["C", "2i", 0.3238, 0.1431, 0.4667], ["P", "2i", 0.189, 0.3909, 0.8957], ["P", "2i", 0.3496, 0.8316, 0.8609], ["P", "2i", 0.3827, 0.6418, 0.321], ["O", "2i", 0.0231, 0.3726, 0.8946], ["O", "2i", 0.1951, 0.7818, 0.9244], ["O", "2i", 0.224, 0.4665, 0.0219], ["O", "2i", 0.2299, 0.4936, 0.7486], ["O", "2i", 0.2452, 0.6561, 0.2286], ["O", "2i", 0.2668, 0.2417, 0.9128], ["O", "2i", 0.3257, 0.6485, 0.4764], ["O", "2i", 0.3488, 0.9985, 0.8131], ["O", "2i", 0.3754, 0.7668, 0.7218], ["O", "2i", 0.46, 0.4904, 0.3219], ["O", "2i", 0.4623, 0.7653, 0.9767], ["O", "2i", 0.4871, 0.7647, 0.2691], ["F", "2i", 0.3957, 0.9993, 0.0807]], "relaxed_in": "r²SCAN+rVV10", "starting_structure": "a measured one from the Crystallography Open Database"}, "values": {"host_band_gap_eV": 5.19, "stable_charges": [2, 0], "transition_levels": [{"charges": "+2/0", "above_valence_band_eV": null, "below_conduction_band_eV": null}]}, "ground_state": {"method": "r²SCAN+rVV10", "program": "our DFT code", "energy_above_hull_meV_per_atom": 82, "magnetic_order": "none"}, "notes_on_the_results": {"notes": ["Charges from +2 to −2 were calculated, in a supercell of 74 atoms whose images lie 9.1 Å apart. There, at one mean-value k-point, away from Γ, VASP relaxed about 16 defect structures with PBEsol, and then, with r²SCAN+rVV10, the best at each charge that the defect held. A relaxation stops, often at its first step in the second functional, once it is predicted to gain under 4 meV more in the first or 8 meV in the second, and that gain is counted. One that runs out of steps may have up to 50 meV left. The size correction (after Kumagai and Oba) uses a static permittivity of 4.2 to 4.7 by axis. Of three sites it is on the one that is lowest at a charge of 0, by 0.08 and 0.14 eV in PBEsol. Its other charges were started only there, and on another site its levels may differ. Of the twelve sites that O has, only three were calculated.", "VASP then ran HSE06 on three of the defect's structures and on the perfect cell, with the atoms held. Those are the states that were stable in r²SCAN or might become so, and the hybrid hasn't tested any other charge. The valence-band top is the perfect cell's highest level, moved by r²SCAN's step from its k-point to the true top, and the gap of 5.2 eV is HSE06's by our DFT code.", "As the Fermi level rises through the gap, the defect's charge goes from +2 to 0. No negative state was found to be stable in the gap.", "At a charge of 0, its nearest P (at first 1.52 Å away) moves about 0.15 Å inwards. At a charge of +2, one F atom nearby moves 2.6 Å, into the empty site, and then has 1 P at 1.56 Å.", "Where this defect's charge is +2, an atom has left its site, or a carrier lies some way off, so the defect has no clear centre. The size correction's point charge is then put at whichever of several places, among the defect's parts, makes the correction largest. One point charge describes so extended a defect only roughly, so that energy and its levels are less sure.", "HSE06 often makes so wide a gap too narrow, by a few tenths of an eV or, in the widest, by over 2 eV, so levels may lie further from one edge or both than is given, and one just inside the true gap may be missed.", "At +2 the search also started with the cation that has lost its O bonded to another anion nearby. The sites were compared without such starts, which only the reported one had. Where that left a charge with several likely forms, r²SCAN+rVV10 relaxed each, and chose among them. A lower form that none of the starts leads to isn't ruled out.", "Separate calculations, on this crystal or similar ones, suggest that, at a charge of +2 or +1, the vacancy may have a lower structure than this search found. So the values that this is estimated to change most aren't given, and others may be off by some tenths of an eV. The other values and notes are for the structures that were found, which may persist behind a barrier that wasn't calculated."]}, "run_times": {"this_property": ["Our DFT code, r²SCAN single point, 2 runs (74 atoms): 9 s (18 k-points) and 24 s (60 k-points) on 16 vCPUs (AMD EPYC).", "Our DFT code, r²SCAN single point with band energies, 3 runs (74 atoms): from 19 s (36 k-points, bands at 4 k-points) to 49 s (18 k-points, bands at 69 k-points) on 16 vCPUs (AMD EPYC), summing to 99 s.", "Our DFT code, HSE06 single point with band energies (74 atoms, 8 k-points, bands at 2 k-points): 6.3 min on 32 vCPUs (Intel Xeon).", "Our DFT code, r²SCAN DFPT Γ-point phonons, permittivity and Born charges with their ground state (74 atoms, 18 k-points, further k-points of its own for the field's response): 4.2 min on 16 vCPUs (AMD EPYC).", "pydefect, finite-size charge corrections, 17 runs: 2 to 4 s each on 4 vCPUs, summing to 53 s.", "Its runs, timed or not, include those on the perfect crystal, and the semilocal search for the defect's structures."]}}